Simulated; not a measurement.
{"formula": "Ba2Ag(PO4)2", "space_group": "C2/m", "property": "surface energy and band edges", "of": {"face": "(0 0 1)", "termination": "O, with O at 0.25 Å and Ba at 0.44 Å beneath it as cut"}, "method": {"name": "r²SCAN on a slab, with HSE06 for the band edges that are marked so", "program": "dft", "known_error": "Magnets with a gap are untested, and on ten faces of other crystals ionisation energies were on average 0.8 eV too low in r²SCAN and 0.4 eV off in HSE06, and up to 1.7 and 1.1 too low."}, "notes": ["The slab was started in the crystal's magnetic order, and no other was tried at the face.", "The moments are sizes, for each element's outermost atoms, however deep those lie. Each is within a sphere whose radius is about 0.4 of its atom's shortest bond, so a change in that bond at the face changes the value by that alone.", "The cut breaks 12.3 Ba–O (2.76 to 2.91 Å) bonds per nm², for the two new faces together.", "The slab's atoms weren't shaken in DFT, so any distortion that orders the orbitals at the face may have been missed. In our tests with a U on six faces whose ions have a choice of orbitals, shaking lowered two surface energies, by 12 and 23%.", "The slab is bare and stoichiometric. A learned potential (PET-OMat) chose its cut and starting positions, from which r²SCAN relaxed it, with its middle held. A reconstruction may have been missed.", "The remaining notes are on the crystal's structure and ground state.", "r²SCAN can choose the wrong magnetic order, or give one to a crystal that really has none."], "caution": "The crystal's structure or ground state is in some doubt; see the notes after the results.", "values": {"surface_energy_J_per_m2": 0.37, "ionisation_energy_eV": 5.49, "electron_affinity_eV": 4.67, "ionisation_energy_hse06_eV": 6.49, "electron_affinity_hse06_eV": 4.28, "gap_at_face_eV": 0.82, "tensile_surface_stress_averaged_over_directions_N_per_m": 0.8, "outer_atoms_move_out_from_slab_middle_A": {"O": -0.03}, "moment_within_spheres_of_topmost_atoms_μB": {"Ag": 0.44}, "their_moment_within_spheres_in_the_crystal_μB": {"Ag": 0.44}}, "structure": {"cell": {"a": 12.289, "b": 5.302, "c": 6.878, "beta": 104.54}, "sites": [["Ag", "2a", 0, 0, 0], ["Ba", "4i", 0.3281, 0, 0.2878], ["P", "4i", 0.3589, 0, 0.7936], ["O", "4i", 0.242, 0, 0.6457], ["O", "4i", 0.4514, 0, 0.6829], ["O", "8j", 0.1348, 0.2649, 0.067]], "relaxed_in": "r²SCAN", "starting_structure": "a calculated one, made by putting other elements into a structure from the Materials Project or the Crystallography Open Database and relaxing it with the learned potential PET-OMat", "slab": {"atoms": 78, "thickness_A": 20.0, "surface_cell": {"a": 6.69, "b": 10.05, "gamma": 104.4}}}, "ground_state": {"method": "r²SCAN", "program": "dft", "energy_above_hull_meV_per_atom": 0, "magnetic_order": "antiferromagnetic"}, "notes_on_the_results": {"notes": ["The remaining notes are on the crystal's structure and ground state.", "Without a U, the gap in r²SCAN of a compound with moments on an open d shell can be several times too narrow."]}, "run_times": {"this_property": ["The learned potential PET-OMat, first guess at the structure, which DFT may not use (26 atoms): 9 s on 4 vCPUs (Intel Xeon).", "The learned potential PET-OMat, screening and relaxations of candidate slabs, 4 runs: from 1.8 min (at most 96 atoms, 1 face) to 7.7 min (at most 96 atoms, 10 faces) on 16 vCPUs, summing to 18 min.", "r²SCAN relaxation in a fixed cell (52 atoms, 12 k-points, spin-polarised, cell with vacuum, 5 steps): 44 s on 16 vCPUs (AMD EPYC).", "r²SCAN single point, 2 runs (spin-polarised): 32 s (26 atoms, 90 k-points) and 42 s (52 atoms, 15 k-points, cell with vacuum) on 16 vCPUs.", "r²SCAN relaxation in a fixed cell, 5 runs (spin-polarised, cell with vacuum): from 65 s (78 atoms, 9 k-points, 5 steps) to 4.1 min (78 atoms, 12 k-points, 6 steps) on 16 vCPUs, summing to 11 min.", "r²SCAN single point, 10 runs (spin-polarised): from 22 s (26 atoms, 84 k-points) to 2.6 min (78 atoms, 15 k-points, cell with vacuum) on 16 vCPUs (AMD EPYC), summing to 12 min.", "r²SCAN single point with band energies, 5 runs (spin-polarised): from 14 s (26 atoms, 18 k-points, bands at 1 k-point) to 5.5 min (78 atoms, 15 k-points, bands at 17 k-points, cell with vacuum) on 16 vCPUs, summing to 13 min.", "HSE06 single point with band energies (26 atoms, 18 k-points, bands at 3 k-points, spin-polarised): 41 s on 16 vCPUs (AMD EPYC).", "HSE06 single point, 3 runs (spin-polarised, cell with vacuum): from 3.9 min (52 atoms, 6 k-points) to 4.9 min (78 atoms, 4 k-points) on 16 vCPUs, summing to 13 min.", "Together these used 19 vCPU-hours.", "These runs were for 3 cuts of its faces together."]}}